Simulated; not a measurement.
{"material": "amorphous Ga₀.₈Sn₀.₂O₁.₆ on GaN", "family": "amorphous insulators on GaN and silicon carbide", "design": {"channel": "GaN", "host": "Ga", "guest": "Sn", "share": 0.2, "nitrogen": 0}, "what": "one periodic stack of amorphous Ga₀.₈Sn₀.₂O₁.₆ and GaN(0001), with two interfaces", "formula": "Ga160Sn10H18N120O89", "method": "Quenched from the melt with the learned potential PET-MAD, and partly relaxed in r²SCAN with the channel's inner planes held. The barriers use this stack's line-up, HSE06 edges for the channel, and dielectric-dependent PBE0 edges for the vibrating glass. The channel is two mirrored halves, whose backs are capped with hydrogen and face each other across a gap.", "check_against_measurements": {"summary": "Barriers for holes were compared with 18 photoemission values from three groups, mostly of simple oxides on GaN. A change of insulator within one group's values was 0.63 eV off, against 1.03 eV for predicting no change, but among the metal oxides alone it was hardly better than predicting no change. Barriers for electrons failed the same check (1.6 eV off, no better than no change), and oxynitrides, the interface's own dipole and the other properties are unchecked.", "properties": {"barrier for holes": {"bar": "missed, with an error in a change of 0.63 eV, where 0.5 was allowed and predicting no change gives 1.03", "least_change_taken_as_resolved": "0.65 eV"}}, "failed": {"barrier for electrons": "an error in a change of 1.63 eV, against a bar of 0.50 and 1.60 for predicting no change"}}, "known_limit": "Against 12 measured cases on GaN and SiC, ten of this method's conduction edges were within about 0.8 eV, as often high as low. MgO's was about 3 eV too low, and that of an oxide of Al and Ti 1.5 eV too high. So a change in the barrier for electrons between insulators was no better than predicting none.", "caveats": ["By our own rule, a cell is partly crystallised if its cations' strongest Bragg peak is over half a perfect crystal's. Glassy ones have 0.15 to 0.4 of it, and some lie between.", "The hybrid's gaps of these glasses can miss those of real films by about 2 eV either way. Silica's is 9.9 eV against a measured 8.9 (Afanas'ev and Stesmans, 2000), and MgO's barriers on GaN are 2.3 eV for holes and 0.1 for electrons, against a measured 1.2 and 2.8 (Supardan and colleagues, 2019)."], "against_photoemission": "This very pair wasn't compared. In the check's Ga₂O₃ on GaN, the insulator's conduction edge over the channel's valence edge is 0.38 eV below one group's measured value, and the barrier for holes is within 0.1 eV of one group's measured value. This design may miss by another amount.", "quench_ps": 14.1, "partly_crystallised": false, "strongest_bragg_peak_of_the_cations": 0.324, "barriers_ev": {"electrons": -0.197, "holes": 1.195}, "r2scan_gap_at_one_k_point_ev": 1.941, "largest_force_left_ev_angstrom": 0.081, "structure_from_learned_potential": {"lattice_angstrom": [[9.567, 5.524, 0.0], [-9.567, 5.524, 0.0], [0.0, 0.0, 47.903]], "sites_fractional": [["Ga", 0.0037, 0.4978, 0.5862], ["Ga", 0.1636, 0.828, 0.5849], ["Ga", 0.9974, 0.995, 0.5865], ["Ga", 0.1618, 0.3266, 0.5864], ["Ga", 0.3316, 0.6627, 0.5858], ["Ga", 0.3307, 0.1641, 0.5848], ["Ga", 0.4978, 0.4946, 0.5881], ["Ga", 0.6644, 0.8306, 0.5853], ["Ga", 0.4955, 0.9976, 0.5837], ["Ga", 0.6627, 0.3332, 0.5868], ["Ga", 0.8326, 0.6618, 0.587], ["Ga", 0.8308, 0.1639, 0.5832], ["N", 0.1673, 0.6645, 0.572], ["N", 0.3282, 0.996, 0.5718], ["N", 0.1629, 0.1615, 0.5721], ["N", 0.331, 0.4947, 0.5734], ["N", 0.4974, 0.83, 0.5717], ["N", 0.4961, 0.3316, 0.572], ["N", 0.6648, 0.6623, 0.5738], ["N", 0.8315, 0.9952, 0.5721], ["N", 0.663, 0.1669, 0.5719], ["N", 0.8351, 0.4969, 0.5732], ["N", 0.9971, 0.8283, 0.5724], ["N", 0.9983, 0.3306, 0.5717], ["Ga", 0.1668, 0.6662, 0.5315], ["Ga", 0.3324, 0.9996, 0.5312], ["Ga", 0.166, 0.1661, 0.5317], ["Ga", 0.3333, 0.4988, 0.5323], ["Ga", 0.4996, 0.8326, 0.5313], ["Ga", 0.4997, 0.3336, 0.5317], ["Ga", 0.6663, 0.6655, 0.5324], ["Ga", 0.8335, 0.999, 0.5314], ["Ga", 0.6662, 0.1676, 0.5314], ["Ga", 0.8338, 0.4996, 0.5323], ["Ga", 0.9993, 0.8326, 0.5318], ["Ga", 0.0005, 0.3337, 0.5314], ["N", 0.0, 0.5, 0.5181], ["N", 0.1667, 0.8333, 0.5181], ["N", 0.0, 0.0, 0.5181], ["N", 0.1667, 0.3333, 0.5181], ["N", 0.3333, 0.6667, 0.5181], ["N", 0.3333, 0.1667, 0.5181], ["N", 0.5, 0.5, 0.5181], ["N", 0.6667, 0.8333, 0.5181], ["N", 0.5, 0.0, 0.5181], ["N", 0.6667, 0.3333, 0.5181], ["N", 0.8333, 0.6667, 0.5181], ["N", 0.8333, 0.1667, 0.5181], ["Ga", 0.0, 0.5, 0.4773], ["Ga", 0.1667, 0.8333, 0.4773], ["Ga", 0.0, 0.0, 0.4773], ["Ga", 0.1667, 0.3333, 0.4773], ["Ga", 0.3333, 0.6667, 0.4773], ["Ga", 0.3333, 0.1667, 0.4773], ["Ga", 0.5, 0.5, 0.4773], ["Ga", 0.6667, 0.8333, 0.4773], ["Ga", 0.5, 0.0, 0.4773], ["Ga", 0.6667, 0.3333, 0.4773], ["Ga", 0.8333, 0.6667, 0.4773], ["Ga", 0.8333, 0.1667, 0.4773], ["N", 0.1667, 0.6667, 0.4639], ["N", 0.3333, 1.0, 0.4639], ["N", 0.1667, 0.1667, 0.4639], ["N", 0.3333, 0.5, 0.4639], ["N", 0.5, 0.8333, 0.4639], ["N", 0.5, 0.3333, 0.4639], ["N", 0.6667, 0.6667, 0.4639], ["N", 0.8333, 1.0, 0.4639], ["N", 0.6667, 0.1667, 0.4639], ["N", 0.8333, 0.5, 0.4639], ["N", 0.0, 0.8333, 0.4639], ["N", 1.0, 0.3333, 0.4639], ["Ga", 0.1667, 0.6667, 0.4231], ["Ga", 0.3333, 1.0, 0.4231], ["Ga", 0.1667, 0.1667, 0.4231], ["Ga", 0.3333, 0.5, 0.4231], ["Ga", 0.5, 0.8333, 0.4231], ["Ga", 0.5, 0.3333, 0.4231], ["Ga", 0.6667, 0.6667, 0.4231], ["Ga", 0.8333, 1.0, 0.4231], ["Ga", 0.6667, 0.1667, 0.4231], ["Ga", 0.8333, 0.5, 0.4231], ["Ga", 0.0, 0.8333, 0.4231], ["Ga", 1.0, 0.3333, 0.4231], ["N", 0.0, 0.5, 0.4097], ["N", 0.1667, 0.8333, 0.4097], ["N", 0.0, 0.0, 0.4097], ["N", 0.1667, 0.3333, 0.4097], ["N", 0.3333, 0.6667, 0.4097], ["N", 0.3333, 0.1667, 0.4097], ["N", 0.5, 0.5, 0.4097], ["N", 0.6667, 0.8333, 0.4097], ["N", 0.5, 0.0, 0.4097], ["N", 0.6667, 0.3333, 0.4097], ["N", 0.8333, 0.6667, 0.4097], ["N", 0.8333, 0.1667, 0.4097], ["Ga", 0.0, 0.5, 0.3688], ["Ga", 0.1667, 0.8333, 0.3688], ["Ga", 0.0, 0.0, 0.3688], ["Ga", 0.1667, 0.3333, 0.3688], ["Ga", 0.3333, 0.6667, 0.3688], ["Ga", 0.3333, 0.1667, 0.3688], ["Ga", 0.5, 0.5, 0.3688], ["Ga", 0.6667, 0.8333, 0.3688], ["Ga", 0.5, 0.0, 0.3688], ["Ga", 0.6667, 0.3333, 0.3688], ["Ga", 0.8333, 0.6667, 0.3688], ["Ga", 0.8333, 0.1667, 0.3688], ["N", 0.1667, 0.6667, 0.3555], ["N", 0.3333, 1.0, 0.3555], ["N", 0.1667, 0.1667, 0.3555], ["N", 0.3333, 0.5, 0.3555], ["N", 0.5, 0.8333, 0.3555], ["N", 0.5, 0.3333, 0.3555], ["N", 0.6667, 0.6667, 0.3555], ["N", 0.8333, 1.0, 0.3555], ["N", 0.6667, 0.1667, 0.3555], ["N", 0.8333, 0.5, 0.3555], ["N", 0.0, 0.8333, 0.3555], ["N", 1.0, 0.3333, 0.3555], ["H", 0.3333, 1.0, 0.3342], ["H", 0.1667, 0.1667, 0.3342], ["H", 0.3333, 0.5, 0.3342], ["H", 0.5, 0.8333, 0.3342], ["H", 0.6667, 0.6667, 0.3342], ["H", 0.6667, 0.1667, 0.3342], ["H", 0.8333, 0.5, 0.3342], ["H", 0.0, 0.8333, 0.3342], ["H", 1.0, 0.3333, 0.3342], ["Ga", 0.0034, 0.5004, 0.9982], ["Ga", 0.1651, 0.83, 0.0007], ["Ga", 0.9995, 0.9955, 0.0023], ["Ga", 0.1645, 0.3257, 0.9988], ["Ga", 0.3333, 0.664, 0.0002], ["Ga", 0.336, 0.1641, 0.0006], ["Ga", 0.4982, 0.4962, 0.9999], ["Ga", 0.6676, 0.8342, 0.9997], ["Ga", 0.5008, 0.9987, 0.9989], ["Ga", 0.6705, 0.3293, 0.0004], ["Ga", 0.8373, 0.6626, 0.0005], ["Ga", 0.8351, 0.1645, 0.0013], ["N", 0.1672, 0.6643, 0.0134], ["N", 0.3347, 0.9979, 0.0134], ["N", 0.1697, 0.1647, 0.0136], ["N", 0.3308, 0.4949, 0.0127], ["N", 0.4994, 0.8316, 0.013], ["N", 0.5031, 0.3322, 0.013], ["N", 0.6671, 0.6643, 0.0118], ["N", 0.833, 0.9974, 0.0145], ["N", 0.6665, 0.1619, 0.0136], ["N", 0.8356, 0.4931, 0.0139], ["N", 0.0012, 0.8308, 0.0147], ["N", 0.0028, 0.3329, 0.0129], ["Ga", 0.1663, 0.6659, 0.054], ["Ga", 0.3338, 0.9996, 0.054], ["Ga", 0.1674, 0.1671, 0.0543], ["Ga", 0.3326, 0.4991, 0.0538], ["Ga", 0.5, 0.8336, 0.0538], ["Ga", 0.5007, 0.3332, 0.054], ["Ga", 0.6671, 0.6667, 0.0535], ["Ga", 0.833, 0.9997, 0.0546], ["Ga", 0.6664, 0.1658, 0.0542], ["Ga", 0.8342, 0.4987, 0.0541], ["Ga", 0.0005, 0.8329, 0.0547], ["Ga", 0.0008, 0.3341, 0.0537], ["N", 0.0, 0.5, 0.0676], ["N", 0.1667, 0.8333, 0.0676], ["N", 0.0, 0.0, 0.0676], ["N", 0.1667, 0.3333, 0.0676], ["N", 0.3333, 0.6667, 0.0676], ["N", 0.3333, 0.1667, 0.0676], ["N", 0.5, 0.5, 0.0676], ["N", 0.6667, 0.8333, 0.0676], ["N", 0.5, 0.0, 0.0676], ["N", 0.6667, 0.3333, 0.0676], ["N", 0.8333, 0.6667, 0.0676], ["N", 0.8333, 0.1667, 0.0676], ["Ga", 0.0, 0.5, 0.1084], ["Ga", 0.1667, 0.8333, 0.1084], ["Ga", 0.0, 0.0, 0.1084], ["Ga", 0.1667, 0.3333, 0.1084], ["Ga", 0.3333, 0.6667, 0.1084], ["Ga", 0.3333, 0.1667, 0.1084], ["Ga", 0.5, 0.5, 0.1084], ["Ga", 0.6667, 0.8333, 0.1084], ["Ga", 0.5, 0.0, 0.1084], ["Ga", 0.6667, 0.3333, 0.1084], ["Ga", 0.8333, 0.6667, 0.1084], ["Ga", 0.8333, 0.1667, 0.1084], ["N", 0.1667, 0.6667, 0.1218], ["N", 0.3333, 1.0, 0.1218], ["N", 0.1667, 0.1667, 0.1218], ["N", 0.3333, 0.5, 0.1218], ["N", 0.5, 0.8333, 0.1218], ["N", 0.5, 0.3333, 0.1218], ["N", 0.6667, 0.6667, 0.1218], ["N", 0.8333, 1.0, 0.1218], ["N", 0.6667, 0.1667, 0.1218], ["N", 0.8333, 0.5, 0.1218], ["N", 0.0, 0.8333, 0.1218], ["N", 1.0, 0.3333, 0.1218], ["Ga", 0.1667, 0.6667, 0.1627], ["Ga", 0.3333, 1.0, 0.1627], ["Ga", 0.1667, 0.1667, 0.1627], ["Ga", 0.3333, 0.5, 0.1627], ["Ga", 0.5, 0.8333, 0.1627], ["Ga", 0.5, 0.3333, 0.1627], ["Ga", 0.6667, 0.6667, 0.1627], ["Ga", 0.8333, 1.0, 0.1627], ["Ga", 0.6667, 0.1667, 0.1627], ["Ga", 0.8333, 0.5, 0.1627], ["Ga", 0.0, 0.8333, 0.1627], ["Ga", 1.0, 0.3333, 0.1627], ["N", 0.0, 0.5, 0.176], ["N", 0.1667, 0.8333, 0.176], ["N", 0.0, 0.0, 0.176], ["N", 0.1667, 0.3333, 0.176], ["N", 0.3333, 0.6667, 0.176], ["N", 0.3333, 0.1667, 0.176], ["N", 0.5, 0.5, 0.176], ["N", 0.6667, 0.8333, 0.176], ["N", 0.5, 0.0, 0.176], ["N", 0.6667, 0.3333, 0.176], ["N", 0.8333, 0.6667, 0.176], ["N", 0.8333, 0.1667, 0.176], ["Ga", 0.0, 0.5, 0.2169], ["Ga", 0.1667, 0.8333, 0.2169], ["Ga", 0.0, 0.0, 0.2169], ["Ga", 0.1667, 0.3333, 0.2169], ["Ga", 0.3333, 0.6667, 0.2169], ["Ga", 0.3333, 0.1667, 0.2169], ["Ga", 0.5, 0.5, 0.2169], ["Ga", 0.6667, 0.8333, 0.2169], ["Ga", 0.5, 0.0, 0.2169], ["Ga", 0.6667, 0.3333, 0.2169], ["Ga", 0.8333, 0.6667, 0.2169], ["Ga", 0.8333, 0.1667, 0.2169], ["N", 0.1667, 0.6667, 0.2302], ["N", 0.3333, 1.0, 0.2302], ["N", 0.1667, 0.1667, 0.2302], ["N", 0.3333, 0.5, 0.2302], ["N", 0.5, 0.8333, 0.2302], ["N", 0.5, 0.3333, 0.2302], ["N", 0.6667, 0.6667, 0.2302], ["N", 0.8333, 1.0, 0.2302], ["N", 0.6667, 0.1667, 0.2302], ["N", 0.8333, 0.5, 0.2302], ["N", 0.0, 0.8333, 0.2302], ["N", 1.0, 0.3333, 0.2302], ["H", 0.3333, 1.0, 0.2515], ["H", 0.1667, 0.1667, 0.2515], ["H", 0.3333, 0.5, 0.2515], ["H", 0.5, 0.8333, 0.2515], ["H", 0.6667, 0.6667, 0.2515], ["H", 0.6667, 0.1667, 0.2515], ["H", 0.8333, 0.5, 0.2515], ["H", 0.0, 0.8333, 0.2515], ["H", 1.0, 0.3333, 0.2515], ["O", 0.4745, 0.8846, 0.7227], ["Sn", 0.8769, 0.6956, 0.8335], ["O", 0.3485, 0.8305, 0.9217], ["O", 0.6413, 0.835, 0.6241], ["O", 0.9907, 0.0831, 0.9174], ["O", 0.2584, 0.3844, 0.8377], ["Ga", 0.9404, 0.1778, 0.703], ["Ga", 0.4898, 0.3312, 0.6484], ["O", 0.6008, 0.1695, 0.7238], ["Ga", 0.6497, 0.0135, 0.7397], ["O", 0.6554, 0.3193, 0.8212], ["O", 0.7542, 0.159, 0.7652], ["O", 0.4341, 0.1935, 0.8621], ["O", 0.6481, 0.8596, 0.7613], ["O", 0.9685, 0.0503, 0.7693], ["O", 0.5227, 0.6876, 0.919], ["O", 0.3196, 0.8317, 0.6678], ["O", 0.134, 0.5483, 0.6794], ["O", 0.3201, 0.5727, 0.7391], ["O", 0.3807, 0.2731, 0.7333], ["O", 0.1717, 0.3258, 0.7774], ["O", 0.5821, 0.2279, 0.9118], ["O", 0.9201, 0.8797, 0.8173], ["Ga", 0.8358, 0.3641, 0.8338], ["O", 0.6481, 0.3744, 0.6231], ["O", 0.9927, 0.3669, 0.7532], ["Ga", 0.2991, 0.155, 0.8884], ["O", 0.9553, 0.3687, 0.8093], ["Ga", 0.8725, 0.6499, 0.9306], ["Ga", 0.4814, 0.8544, 0.685], ["O", 0.6742, 0.8669, 0.9618], ["O", 0.846, 0.2761, 0.7067], ["O", 0.1274, 0.2667, 0.7171], ["O", 0.7582, 0.2549, 0.8656], ["O", 0.062, 0.5059, 0.9606], ["O", 0.0239, 0.8039, 0.8658], ["O", 0.2188, 0.0218, 0.9173], ["Ga", 0.5302, 0.783, 0.7924], ["O", 0.504, 0.0129, 0.9595], ["O", 0.9434, 0.1251, 0.8212], ["Ga", 0.7041, 0.1875, 0.9367], ["Ga", 0.8743, 0.1953, 0.8836], ["O", 0.8068, 0.0142, 0.7206], ["Ga", 0.3776, 0.5407, 0.9389], ["O", 0.6289, 0.8913, 0.8211], ["O", 0.2031, 0.1375, 0.8143], ["O", 0.154, 0.7287, 0.7314], ["Ga", 0.4955, 0.6612, 0.6412], ["O", 0.4941, 0.5032, 0.6275], ["Ga", 0.3164, 0.417, 0.7998], ["O", 0.1332, 0.0956, 0.8695], ["O", 0.3375, 0.6586, 0.6247], ["Ga", 0.0443, 0.3558, 0.9389], ["O", 0.9013, 0.53, 0.7288], ["Ga", 0.5271, 0.5255, 0.8358], ["O", 0.1918, 0.8287, 0.9627], ["Ga", 0.0357, 0.6072, 0.7], ["O", 0.1279, 0.8739, 0.7793], ["Ga", 0.6589, 0.0053, 0.6362], ["O", 0.0295, 0.6474, 0.9148], ["Ga", 0.7977, 0.9435, 0.8335], ["O", 0.7683, 0.7654, 0.8614], ["Sn", 0.411, 0.1734, 0.819], ["O", 0.3343, 0.1622, 0.6234], ["Ga", 0.0118, 0.8215, 0.6447], ["O", 0.845, 0.1735, 0.9627], ["O", 0.4671, 0.4664, 0.961], ["O", 0.6891, 0.6002, 0.8144], ["O", 0.689, 0.0201, 0.9203], ["O", 0.0564, 0.3036, 0.8701], ["Ga", 0.6955, 0.4578, 0.794], ["O", 0.3349, 0.1568, 0.961], ["Ga", 0.33, 0.9748, 0.9411], ["Ga", 0.1918, 0.6503, 0.6468], ["O", 0.8345, 0.3503, 0.6563], ["O", 0.8882, 0.2943, 0.9165], ["O", 0.4196, 0.1111, 0.7774], ["Ga", 0.0578, 0.6591, 0.8761], ["Sn", 0.3304, 0.9974, 0.647], ["O", 0.6611, 0.3103, 0.9616], ["Ga", 0.6197, 0.3042, 0.8745], ["O", 0.8558, 0.6674, 0.6255], ["O", 0.9051, 0.5437, 0.8513], ["Sn", 0.2422, 0.4902, 0.8721], ["O", 0.0446, 0.4966, 0.6239], ["Ga", 0.1077, 0.2028, 0.842], ["O", 0.9925, 0.9984, 0.9644], ["Ga", 0.5026, 0.2262, 0.7469], ["Sn", 0.6708, 0.2366, 0.6831], ["Ga", 0.3133, 0.9204, 0.7892], ["O", 0.3747, 0.8024, 0.7776], ["O", 0.1534, 0.2953, 0.959], ["O", 0.4576, 0.3705, 0.808], ["Sn", 0.984, 0.6961, 0.7565], ["O", 0.4731, 0.1621, 0.6684], ["Sn", 0.946, 0.2212, 0.7844], ["Ga", 0.8032, 0.5056, 0.6495], ["O", 0.8184, 0.1522, 0.6215], ["Ga", 0.1843, 0.6799, 0.9406], ["O", 0.6507, 0.4182, 0.6754], ["O", 0.6358, 0.0301, 0.6732], ["O", 0.1686, 0.8167, 0.6245], ["Ga", 0.3231, 0.7356, 0.7407], ["O", 0.6221, 0.4743, 0.8669], ["O", 0.6733, 0.374, 0.7603], ["O", 0.8741, 0.7757, 0.7424], ["Ga", 0.1307, 0.1447, 0.6468], ["O", 0.121, 0.285, 0.6235], ["O", 0.2175, 0.482, 0.9163], ["Ga", 0.1504, 0.1247, 0.9424], ["O", 0.8427, 0.0206, 0.8704], ["O", 0.152, 0.987, 0.6646], ["O", 0.9626, 0.6655, 0.6705], ["Ga", 0.8265, 0.9043, 0.7484], ["Ga", 0.8385, 0.0108, 0.9443], ["O", 0.4461, 0.6008, 0.8059], ["O", 0.0053, 0.9768, 0.6246], ["O", 0.8373, 0.7847, 0.9143], ["Ga", 0.1686, 0.4078, 0.7431], ["Ga", 0.9724, 0.3088, 0.642], ["O", 0.4592, 0.578, 0.8674], ["O", 0.9904, 0.1784, 0.6668], ["Sn", 0.6374, 0.6364, 0.8926], ["O", 0.896, 0.601, 0.7932], ["O", 0.3619, 0.3098, 0.9123], ["O", 0.3076, 0.2861, 0.667], ["Ga", 0.8139, 0.3356, 0.7422], ["O", 0.3479, 0.6655, 0.9612], ["O", 0.8949, 0.6456, 0.9667], ["O", 0.6809, 0.5214, 0.9213], ["Ga", 0.0667, 0.9963, 0.7933], ["Sn", 0.9557, 0.9317, 0.8858], ["O", 0.3447, 0.9737, 0.8251], ["O", 0.4954, 0.0018, 0.6222], ["Ga", 0.2875, 0.2709, 0.7038], ["Ga", 0.5276, 0.8577, 0.9351], ["O", 0.2006, 0.6375, 0.8654], ["Sn", 0.5205, 0.338, 0.9379], ["O", 0.5084, 0.7118, 0.6767]]}, "structure_after_r2scan": {"lattice_angstrom": [[9.567, 5.524, 0.0], [-9.567, 5.524, 0.0], [0.0, 0.0, 47.903]], "sites_fractional": [["Ga", 0.0048, 0.5013, 0.5861], ["Ga", 0.1644, 0.8313, 0.5849], ["Ga", 0.9983, 0.9985, 0.5863], ["Ga", 0.1626, 0.3295, 0.5861], ["Ga", 0.3321, 0.666, 0.5857], ["Ga", 0.3314, 0.1679, 0.5845], ["Ga", 0.499, 0.4989, 0.588], ["Ga", 0.6654, 0.8348, 0.5853], ["Ga", 0.4961, 0.0008, 0.5837], ["Ga", 0.6632, 0.337, 0.5867], ["Ga", 0.8334, 0.6652, 0.5867], ["Ga", 0.8318, 0.1676, 0.583], ["N", 0.1681, 0.668, 0.572], ["N", 0.3289, 0.9992, 0.5719], ["N", 0.1635, 0.1645, 0.572], ["N", 0.3318, 0.4981, 0.5734], ["N", 0.498, 0.8332, 0.5717], ["N", 0.4969, 0.3354, 0.572], ["N", 0.6658, 0.6662, 0.5737], ["N", 0.8324, 0.9988, 0.572], ["N", 0.6637, 0.1701, 0.572], ["N", 0.8359, 0.4999, 0.5731], ["N", 0.9984, 0.8319, 0.5724], ["N", 0.9994, 0.3341, 0.5716], ["Ga", 0.1669, 0.6667, 0.5315], ["Ga", 0.3324, 0.9999, 0.5312], ["Ga", 0.166, 0.1664, 0.5316], ["Ga", 0.3334, 0.4993, 0.5323], ["Ga", 0.4996, 0.833, 0.5313], ["Ga", 0.4998, 0.3342, 0.5317], ["Ga", 0.6664, 0.6661, 0.5323], ["Ga", 0.8336, 0.9994, 0.5314], ["Ga", 0.6662, 0.168, 0.5314], ["Ga", 0.8339, 0.4999, 0.5322], ["Ga", 0.9996, 0.8331, 0.5318], ["Ga", 0.0006, 0.3341, 0.5313], ["N", 0.0, 0.5, 0.5181], ["N", 0.1667, 0.8333, 0.5181], ["N", 0.0, 0.0, 0.5181], ["N", 0.1667, 0.3333, 0.5181], ["N", 0.3333, 0.6667, 0.5181], ["N", 0.3333, 0.1667, 0.5181], ["N", 0.5, 0.5, 0.5181], ["N", 0.6667, 0.8333, 0.5181], ["N", 0.5, 0.0, 0.5181], ["N", 0.6667, 0.3333, 0.5181], ["N", 0.8333, 0.6667, 0.5181], ["N", 0.8333, 0.1667, 0.5181], ["Ga", 0.0, 0.5, 0.4773], ["Ga", 0.1667, 0.8333, 0.4773], ["Ga", 0.0, 0.0, 0.4773], ["Ga", 0.1667, 0.3333, 0.4773], ["Ga", 0.3333, 0.6667, 0.4773], ["Ga", 0.3333, 0.1667, 0.4773], ["Ga", 0.5, 0.5, 0.4773], ["Ga", 0.6667, 0.8333, 0.4773], ["Ga", 0.5, 0.0, 0.4773], ["Ga", 0.6667, 0.3333, 0.4773], ["Ga", 0.8333, 0.6667, 0.4773], ["Ga", 0.8333, 0.1667, 0.4773], ["N", 0.1667, 0.6667, 0.4639], ["N", 0.3333, 1.0, 0.4639], ["N", 0.1667, 0.1667, 0.4639], ["N", 0.3333, 0.5, 0.4639], ["N", 0.5, 0.8333, 0.4639], ["N", 0.5, 0.3333, 0.4639], ["N", 0.6667, 0.6667, 0.4639], ["N", 0.8333, 1.0, 0.4639], ["N", 0.6667, 0.1667, 0.4639], ["N", 0.8333, 0.5, 0.4639], ["N", 0.0, 0.8333, 0.4639], ["N", 1.0, 0.3333, 0.4639], ["Ga", 0.1667, 0.6667, 0.4231], ["Ga", 0.3333, 1.0, 0.4231], ["Ga", 0.1667, 0.1667, 0.4231], ["Ga", 0.3333, 0.5, 0.4231], ["Ga", 0.5, 0.8333, 0.4231], ["Ga", 0.5, 0.3333, 0.4231], ["Ga", 0.6667, 0.6667, 0.4231], ["Ga", 0.8333, 1.0, 0.4231], ["Ga", 0.6667, 0.1667, 0.4231], ["Ga", 0.8333, 0.5, 0.4231], ["Ga", 0.0, 0.8333, 0.4231], ["Ga", 1.0, 0.3333, 0.4231], ["N", 0.0, 0.5, 0.4097], ["N", 0.1667, 0.8333, 0.4097], ["N", 0.0, 0.0, 0.4097], ["N", 0.1667, 0.3333, 0.4097], ["N", 0.3333, 0.6667, 0.4097], ["N", 0.3333, 0.1667, 0.4097], ["N", 0.5, 0.5, 0.4097], ["N", 0.6667, 0.8333, 0.4097], ["N", 0.5, 0.0, 0.4097], ["N", 0.6667, 0.3333, 0.4097], ["N", 0.8333, 0.6667, 0.4097], ["N", 0.8333, 0.1667, 0.4097], ["Ga", 0.0, 0.5, 0.3688], ["Ga", 0.1667, 0.8333, 0.3688], ["Ga", 0.0, 0.0, 0.3688], ["Ga", 0.1667, 0.3333, 0.3688], ["Ga", 0.3333, 0.6667, 0.3688], ["Ga", 0.3333, 0.1667, 0.3688], ["Ga", 0.5, 0.5, 0.3688], ["Ga", 0.6667, 0.8333, 0.3688], ["Ga", 0.5, 0.0, 0.3688], ["Ga", 0.6667, 0.3333, 0.3688], ["Ga", 0.8333, 0.6667, 0.3688], ["Ga", 0.8333, 0.1667, 0.3688], ["N", 0.1667, 0.6667, 0.3555], ["N", 0.3333, 1.0, 0.3555], ["N", 0.1667, 0.1667, 0.3555], ["N", 0.3333, 0.5, 0.3555], ["N", 0.5, 0.8333, 0.3555], ["N", 0.5, 0.3333, 0.3555], ["N", 0.6667, 0.6667, 0.3555], ["N", 0.8333, 1.0, 0.3555], ["N", 0.6667, 0.1667, 0.3555], ["N", 0.8333, 0.5, 0.3555], ["N", 0.0, 0.8333, 0.3555], ["N", 1.0, 0.3333, 0.3555], ["H", 0.3333, 1.0, 0.3342], ["H", 0.1667, 0.1667, 0.3342], ["H", 0.3333, 0.5, 0.3342], ["H", 0.5, 0.8333, 0.3342], ["H", 0.6667, 0.6667, 0.3342], ["H", 0.6667, 0.1667, 0.3342], ["H", 0.8333, 0.5, 0.3342], ["H", 0.0, 0.8333, 0.3342], ["H", 1.0, 0.3333, 0.3342], ["Ga", 0.0045, 0.5037, 0.9984], ["Ga", 0.1659, 0.8332, 0.0005], ["Ga", 0.9998, 0.9982, 0.0024], ["Ga", 0.165, 0.3292, 0.9989], ["Ga", 0.3343, 0.6674, 0.0002], ["Ga", 0.3363, 0.1674, 0.0008], ["Ga", 0.4986, 0.4997, 0.0004], ["Ga", 0.668, 0.837, 0.9998], ["Ga", 0.5013, 0.0026, 0.999], ["Ga", 0.671, 0.3329, 0.0008], ["Ga", 0.8376, 0.666, 0.0006], ["Ga", 0.8354, 0.1675, 0.0016], ["N", 0.1683, 0.6677, 0.0134], ["N", 0.3353, 0.0011, 0.0134], ["N", 0.1701, 0.1681, 0.0136], ["N", 0.331, 0.4979, 0.0128], ["N", 0.5001, 0.8352, 0.013], ["N", 0.5035, 0.3353, 0.0131], ["N", 0.6677, 0.6674, 0.0121], ["N", 0.8337, 0.0003, 0.0145], ["N", 0.667, 0.1651, 0.0137], ["N", 0.8368, 0.4969, 0.0138], ["N", 0.0023, 0.8338, 0.0147], ["N", 0.0035, 0.336, 0.013], ["Ga", 0.1665, 0.6665, 0.054], ["Ga", 0.3338, 0.9999, 0.0541], ["Ga", 0.1674, 0.1675, 0.0543], ["Ga", 0.3324, 0.4994, 0.0539], ["Ga", 0.5, 0.8341, 0.0538], ["Ga", 0.5007, 0.3336, 0.0542], ["Ga", 0.6672, 0.6672, 0.0537], ["Ga", 0.833, 0.9999, 0.0547], ["Ga", 0.6663, 0.1661, 0.0543], ["Ga", 0.8344, 0.4993, 0.0542], ["Ga", 0.0007, 0.8333, 0.0547], ["Ga", 0.001, 0.3345, 0.0538], ["N", 0.0, 0.5, 0.0676], ["N", 0.1667, 0.8333, 0.0676], ["N", 0.0, 0.0, 0.0676], ["N", 0.1667, 0.3333, 0.0676], ["N", 0.3333, 0.6667, 0.0676], ["N", 0.3333, 0.1667, 0.0676], ["N", 0.5, 0.5, 0.0676], ["N", 0.6667, 0.8333, 0.0676], ["N", 0.5, 0.0, 0.0676], ["N", 0.6667, 0.3333, 0.0676], ["N", 0.8333, 0.6667, 0.0676], ["N", 0.8333, 0.1667, 0.0676], ["Ga", 0.0, 0.5, 0.1084], ["Ga", 0.1667, 0.8333, 0.1084], ["Ga", 0.0, 0.0, 0.1084], ["Ga", 0.1667, 0.3333, 0.1084], ["Ga", 0.3333, 0.6667, 0.1084], ["Ga", 0.3333, 0.1667, 0.1084], ["Ga", 0.5, 0.5, 0.1084], ["Ga", 0.6667, 0.8333, 0.1084], ["Ga", 0.5, 0.0, 0.1084], ["Ga", 0.6667, 0.3333, 0.1084], ["Ga", 0.8333, 0.6667, 0.1084], ["Ga", 0.8333, 0.1667, 0.1084], ["N", 0.1667, 0.6667, 0.1218], ["N", 0.3333, 1.0, 0.1218], ["N", 0.1667, 0.1667, 0.1218], ["N", 0.3333, 0.5, 0.1218], ["N", 0.5, 0.8333, 0.1218], ["N", 0.5, 0.3333, 0.1218], ["N", 0.6667, 0.6667, 0.1218], ["N", 0.8333, 1.0, 0.1218], ["N", 0.6667, 0.1667, 0.1218], ["N", 0.8333, 0.5, 0.1218], ["N", 0.0, 0.8333, 0.1218], ["N", 1.0, 0.3333, 0.1218], ["Ga", 0.1667, 0.6667, 0.1627], ["Ga", 0.3333, 1.0, 0.1627], ["Ga", 0.1667, 0.1667, 0.1627], ["Ga", 0.3333, 0.5, 0.1627], ["Ga", 0.5, 0.8333, 0.1627], ["Ga", 0.5, 0.3333, 0.1627], ["Ga", 0.6667, 0.6667, 0.1627], ["Ga", 0.8333, 1.0, 0.1627], ["Ga", 0.6667, 0.1667, 0.1627], ["Ga", 0.8333, 0.5, 0.1627], ["Ga", 0.0, 0.8333, 0.1627], ["Ga", 1.0, 0.3333, 0.1627], ["N", 0.0, 0.5, 0.176], ["N", 0.1667, 0.8333, 0.176], ["N", 0.0, 0.0, 0.176], ["N", 0.1667, 0.3333, 0.176], ["N", 0.3333, 0.6667, 0.176], ["N", 0.3333, 0.1667, 0.176], ["N", 0.5, 0.5, 0.176], ["N", 0.6667, 0.8333, 0.176], ["N", 0.5, 0.0, 0.176], ["N", 0.6667, 0.3333, 0.176], ["N", 0.8333, 0.6667, 0.176], ["N", 0.8333, 0.1667, 0.176], ["Ga", 0.0, 0.5, 0.2169], ["Ga", 0.1667, 0.8333, 0.2169], ["Ga", 0.0, 0.0, 0.2169], ["Ga", 0.1667, 0.3333, 0.2169], ["Ga", 0.3333, 0.6667, 0.2169], ["Ga", 0.3333, 0.1667, 0.2169], ["Ga", 0.5, 0.5, 0.2169], ["Ga", 0.6667, 0.8333, 0.2169], ["Ga", 0.5, 0.0, 0.2169], ["Ga", 0.6667, 0.3333, 0.2169], ["Ga", 0.8333, 0.6667, 0.2169], ["Ga", 0.8333, 0.1667, 0.2169], ["N", 0.1667, 0.6667, 0.2302], ["N", 0.3333, 1.0, 0.2302], ["N", 0.1667, 0.1667, 0.2302], ["N", 0.3333, 0.5, 0.2302], ["N", 0.5, 0.8333, 0.2302], ["N", 0.5, 0.3333, 0.2302], ["N", 0.6667, 0.6667, 0.2302], ["N", 0.8333, 1.0, 0.2302], ["N", 0.6667, 0.1667, 0.2302], ["N", 0.8333, 0.5, 0.2302], ["N", 0.0, 0.8333, 0.2302], ["N", 1.0, 0.3333, 0.2302], ["H", 0.3333, 1.0, 0.2515], ["H", 0.1667, 0.1667, 0.2515], ["H", 0.3333, 0.5, 0.2515], ["H", 0.5, 0.8333, 0.2515], ["H", 0.6667, 0.6667, 0.2515], ["H", 0.6667, 0.1667, 0.2515], ["H", 0.8333, 0.5, 0.2515], ["H", 0.0, 0.8333, 0.2515], ["H", 1.0, 0.3333, 0.2515], ["O", 0.4814, 0.9038, 0.7224], ["Sn", 0.8801, 0.72, 0.8334], ["O", 0.3484, 0.836, 0.9218], ["O", 0.6423, 0.8443, 0.624], ["O", 0.9901, 0.0918, 0.918], ["O", 0.2506, 0.4095, 0.8373], ["Ga", 0.9444, 0.2027, 0.7032], ["Ga", 0.4917, 0.3434, 0.6479], ["O", 0.5956, 0.1828, 0.7234], ["Ga", 0.6533, 0.0423, 0.7395], ["O", 0.6571, 0.3425, 0.819], ["O", 0.7608, 0.189, 0.765], ["O", 0.4362, 0.2181, 0.8623], ["O", 0.6531, 0.8905, 0.7623], ["O", 0.9729, 0.0782, 0.7697], ["O", 0.5202, 0.6908, 0.9193], ["O", 0.3249, 0.8457, 0.6679], ["O", 0.1368, 0.5684, 0.6799], ["O", 0.3241, 0.6, 0.7398], ["O", 0.3933, 0.3087, 0.7316], ["O", 0.1756, 0.3516, 0.7778], ["O", 0.5757, 0.2326, 0.9124], ["O", 0.9232, 0.905, 0.8178], ["Ga", 0.8326, 0.3868, 0.834], ["O", 0.6484, 0.3841, 0.6227], ["O", 0.0004, 0.3989, 0.754], ["Ga", 0.2994, 0.1711, 0.8887], ["O", 0.9555, 0.3925, 0.8102], ["Ga", 0.8715, 0.6584, 0.9304], ["Ga", 0.4868, 0.8685, 0.6851], ["O", 0.6736, 0.8696, 0.9619], ["O", 0.8477, 0.2997, 0.7073], ["O", 0.1323, 0.2949, 0.7171], ["O", 0.7576, 0.2778, 0.8659], ["O", 0.0592, 0.5119, 0.9605], ["O", 0.0285, 0.8269, 0.8657], ["O", 0.2215, 0.0342, 0.9171], ["Ga", 0.5327, 0.8127, 0.7929], ["O", 0.505, 0.0209, 0.9594], ["O", 0.9464, 0.1504, 0.8215], ["Ga", 0.6975, 0.1877, 0.9377], ["Ga", 0.8737, 0.2156, 0.8832], ["O", 0.8105, 0.0406, 0.721], ["Ga", 0.3743, 0.5415, 0.9391], ["O", 0.6315, 0.9191, 0.8218], ["O", 0.2065, 0.1613, 0.8152], ["O", 0.1613, 0.7597, 0.7311], ["Ga", 0.4974, 0.6715, 0.6412], ["O", 0.4952, 0.5125, 0.6275], ["Ga", 0.3182, 0.4481, 0.8005], ["O", 0.1337, 0.116, 0.8701], ["O", 0.3391, 0.6676, 0.6247], ["Ga", 0.0401, 0.3614, 0.9391], ["O", 0.9092, 0.5599, 0.7289], ["Ga", 0.5331, 0.5509, 0.8353], ["O", 0.193, 0.835, 0.9625], ["Ga", 0.0425, 0.6333, 0.6999], ["O", 0.1328, 0.9031, 0.7794], ["Ga", 0.6604, 0.0153, 0.6363], ["O", 0.0294, 0.6593, 0.9145], ["Ga", 0.8008, 0.9697, 0.8334], ["O", 0.7679, 0.783, 0.8616], ["Sn", 0.4183, 0.2035, 0.8189], ["O", 0.334, 0.17, 0.6232], ["Ga", 0.0127, 0.8326, 0.6446], ["O", 0.8433, 0.1771, 0.963], ["O", 0.4688, 0.4737, 0.9615], ["O", 0.694, 0.6233, 0.8139], ["O", 0.6857, 0.0228, 0.9208], ["O", 0.0569, 0.3233, 0.8711], ["Ga", 0.7062, 0.486, 0.7927], ["O", 0.3357, 0.1645, 0.9612], ["Ga", 0.33, 0.9813, 0.9408], ["Ga", 0.1949, 0.6633, 0.6466], ["O", 0.8352, 0.3606, 0.6558], ["O", 0.8818, 0.3004, 0.9172], ["O", 0.4205, 0.1422, 0.7768], ["Ga", 0.0603, 0.6803, 0.876], ["Sn", 0.3329, 0.0086, 0.647], ["O", 0.661, 0.3161, 0.962], ["Ga", 0.6183, 0.3215, 0.8766], ["O", 0.8595, 0.6749, 0.625], ["O", 0.9102, 0.5685, 0.8507], ["Sn", 0.2429, 0.5102, 0.8725], ["O", 0.0476, 0.5044, 0.6239], ["Ga", 0.11, 0.2244, 0.8425], ["O", 0.9934, 0.0053, 0.9646], ["Ga", 0.5067, 0.2523, 0.7459], ["Sn", 0.6718, 0.2508, 0.6829], ["Ga", 0.3191, 0.9522, 0.7888], ["O", 0.3796, 0.8328, 0.7776], ["O", 0.1541, 0.3037, 0.9587], ["O", 0.4559, 0.3975, 0.809], ["Sn", 0.992, 0.7273, 0.756], ["O", 0.476, 0.1759, 0.6676], ["Sn", 0.95, 0.2491, 0.7848], ["Ga", 0.8046, 0.5166, 0.6492], ["O", 0.8203, 0.1606, 0.6214], ["Ga", 0.1841, 0.6851, 0.9404], ["O", 0.6529, 0.4316, 0.6751], ["O", 0.6403, 0.0452, 0.6732], ["O", 0.1701, 0.824, 0.6248], ["Ga", 0.3283, 0.7633, 0.7409], ["O", 0.6295, 0.4933, 0.8666], ["O", 0.6786, 0.4009, 0.7589], ["O", 0.8807, 0.8064, 0.7429], ["Ga", 0.133, 0.1542, 0.6467], ["O", 0.1214, 0.2903, 0.6232], ["O", 0.215, 0.4943, 0.9166], ["Ga", 0.1499, 0.1315, 0.9428], ["O", 0.8447, 0.0413, 0.8705], ["O", 0.1549, 0.9986, 0.6644], ["O", 0.9617, 0.6818, 0.6708], ["Ga", 0.8293, 0.9325, 0.7491], ["Ga", 0.8366, 0.0157, 0.9446], ["O", 0.4517, 0.6305, 0.8063], ["O", 0.0055, 0.9846, 0.6246], ["O", 0.8367, 0.7938, 0.9138], ["Ga", 0.1741, 0.4343, 0.7436], ["Ga", 0.9737, 0.3178, 0.6414], ["O", 0.4596, 0.5907, 0.8676], ["O", 0.9939, 0.1945, 0.6674], ["Sn", 0.6389, 0.6475, 0.8929], ["O", 0.9032, 0.6299, 0.7926], ["O", 0.365, 0.3256, 0.913], ["O", 0.3093, 0.3004, 0.6665], ["Ga", 0.8239, 0.3669, 0.7423], ["O", 0.3483, 0.6695, 0.9613], ["O", 0.8925, 0.6559, 0.9664], ["O", 0.6808, 0.5272, 0.921], ["Ga", 0.0704, 0.0237, 0.7938], ["Sn", 0.9544, 0.9481, 0.8858], ["O", 0.3568, 0.0051, 0.8246], ["O", 0.497, 0.011, 0.6223], ["Ga", 0.2914, 0.2999, 0.7032], ["Ga", 0.5258, 0.8599, 0.9354], ["O", 0.2049, 0.6598, 0.8659], ["Sn", 0.5206, 0.3455, 0.939], ["O", 0.5102, 0.7237, 0.6766]]}, "definitions": "The barrier for holes is the channel's valence edge less the insulator's, and that for electrons is the insulator's conduction edge less the channel's. By our own rule, the glass's valence edge passes over one filled level for every 20 anions, which in oxides usually puts it 0.2 to 0.7 eV under the highest, and with nitrogen can put it further. Its conduction edge passes over up to as many empty levels that are spread over fewer than ten atoms.", "run_times": ["r²SCAN and HSE06 on the channel's crystal (4 atoms): 11 s on 16 vCPUs (Intel Xeon).", "melt, quench and vibrations of the glass with PET-MAD, 6 runs (117 atoms): 2,495 to 3,438 s each on 4 vCPUs (AMD EPYC).", "r²SCAN relaxation of the glass in the DFT code, 6 runs (117 atoms): 201 to 480 s each on 16 vCPUs (AMD EPYC, Intel Xeon).", "levels of the glass in the DFT code, once with HSE06 and twice with dielectric-dependent PBE0, 6 runs (117 atoms): 393 to 730 s each on 16 vCPUs (AMD EPYC, Intel Xeon).", "melt and quench of the insulator on the channel with PET-MAD, 10 runs (307 atoms): 1,195 to 2,405 s each on 16 vCPUs (AMD EPYC, Intel Xeon).", "r²SCAN relaxation of the stack in the DFT code, 10 runs (397 atoms): 407 to 782 s each on 16 vCPUs (AMD EPYC, Intel Xeon)."]}